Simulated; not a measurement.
{"formula": "Na4SiSe4", "space_group": "Pnma", "property": "band gap", "method": {"name": "HSE06, without phonons or spin–orbit coupling, but for the values that name the coupling", "program": "dft", "known_error": "In our tests on 150 semiconductors to which it gave 1 to 4 eV, HSE06 missed the measured gap by 0.3 eV on average, and was up to about 1 eV too narrow in ionic ones."}, "notes": ["The remaining notes are on the crystal's structure and ground state.", "A real form can lie above another if it is made at high pressure or temperature. DFT can also misrank two forms, as r²SCAN puts rutile above anatase, and hcp Co above bcc."], "caution": "The crystal's structure or ground state is in some doubt; see the notes after the results.", "values": {"band_gap_eV": 3.24, "gap_type": "direct", "valence_top_at": "Γ", "conduction_bottom_at": "Γ", "least_direct_gap_eV": 3.24, "band_gap_with_spin_orbit_eV": 3.23}, "structure": {"cell": {"a": 14.129, "b": 9.091, "c": 7.121}, "sites": [["Na", "4a", 0, 0, 0], ["Na", "4c", 0.0477, 0.25, 0.5033], ["Na", "8d", 0.2342, 0.5518, 0.6397], ["Si", "4c", 0.3338, 0.25, 0.7251], ["Se", "4c", 0.1793, 0.25, 0.8239], ["Se", "4c", 0.3579, 0.25, 0.4087], ["Se", "8d", 0.0953, 0.5464, 0.3456]], "relaxed_in": "r²SCAN+rVV10", "starting_structure": "a measured one from the Crystallography Open Database"}, "ground_state": {"method": "r²SCAN+rVV10", "program": "dft", "energy_above_hull_meV_per_atom": 14, "band_gap_eV": 2.79, "magnetic_order": "none"}, "notes_on_the_results": {"notes": ["The gap with spin–orbit coupling is HSE06's, less the 0.01 eV that the coupling takes from the gap in r²SCAN on this structure.", "The remaining notes are on the crystal's structure and ground state.", "The crystal lies 14 meV per atom above another structure of this formula, one built by analogy with a form of Cs₄SiSe₄, in space group P-43n."]}, "run_times": {"this_property": ["HSE06 single point with band energies (36 atoms, 8 k-points, bands at 4 k-points): 42 s on 32 vCPUs (Intel Xeon).", "r²SCAN single point (36 atoms, 12 k-points): 20 s on 4 vCPUs (AMD EPYC).", "r²SCAN single point (36 atoms, 48 k-points): 17 s on 16 vCPUs (AMD EPYC).", "r²SCAN single point with band energies, 2 runs (36 atoms, 12 k-points): 15 s (bands at 11 k-points) and 45 s (bands at 50 k-points) on 16 vCPUs (AMD EPYC).", "r²SCAN+SOC single point with band energies (36 atoms, 12 k-points, with a search for the band edges over many further k-points): 31 s on 16 vCPUs (AMD EPYC).", "Together these used 53 vCPU-minutes.", "Of these, the runs added for a study of the band edges with spin–orbit coupling (methods run: r²SCAN, r²SCAN+SOC) used 30 vCPU-minutes.", "A calculation may also rest on runs that weren't added for it."]}}